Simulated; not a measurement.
{"formula": "AgCu2TaSe4", "space_group": "P-42m", "property": "point defect", "of": {"defect": "Mg on Cu's site"}, "method": {"name": "DD-RSH-CAM supercell at one k-point, with the atoms held where r²SCAN+rVV10 left them after a search in PBEsol, and corrected for its size", "program": "VASP 6.6.1, with our DFT code for the band gap and the permittivities, and pydefect 0.10.1 for the correction", "known_error": "Seventeen donors' levels were 0.19 eV from measured ones on average, but the six deeper than 0.1 eV were 0.4 off and the worst 1.7."}, "notes": ["Charges from +1 to −1 were calculated, in a supercell of 48 atoms whose images lie 10.0 Å apart. There, at one mean-value k-point, away from Γ, VASP relaxed ten defect structures with PBEsol, and then, with r²SCAN+rVV10, the best at each charge that the defect held. A relaxation stops, often at its first step in the second functional, once it is predicted to gain under 4 meV more in the first or 8 meV in the second, and that gain is counted. One that runs out of steps may have up to 50 meV left. The size correction (after Kumagai and Oba) uses a static permittivity of 6.1 to 6.7 by axis.", "Only the nearest neighbours are listed, so longer bonds may be left out.", "The remaining notes are on the crystal's structure and ground state.", "r²SCAN+rVV10 puts Cu's and Ag's filled d levels too high, so such a compound's gap is typically 0.6 to 1.1 eV too narrow, and can close."], "caution": "Some of these results are doubtful; see the notes after them.", "structure": {"cell": {"a": 5.651, "c": 6.056}, "sites": [["Ag", "1a", 0, 0, 0], ["Cu", "2f", 0.5, 0, 0.5], ["Ta", "1c", 0, 0, 0.5], ["Se", "4n", 0.2555, 0.2555, 0.2748]], "relaxed_in": "r²SCAN+rVV10", "starting_structure": "a calculated one, made by putting other elements into a structure from the Materials Project or the Crystallography Open Database and relaxing it with the learned potential PET-OMat"}, "values": {"host_band_gap_eV": 2.81, "stable_charges": [1, 0], "further_charges_may_be_stable": true, "transition_levels": [{"charges": "+1/0", "above_valence_band_eV": 1.99, "below_conduction_band_eV": 0.82}]}, "ground_state": {"method": "r²SCAN+rVV10", "program": "our DFT code", "energy_above_hull_meV_per_atom": 0, "magnetic_order": "none"}, "notes_on_the_results": {"notes": ["VASP then ran DD-RSH-CAM on four of the defect's structures and on the perfect cell, with the atoms held. Those are the states that were stable in r²SCAN or might become so, and the hybrid hasn't tested any other charge. The valence-band top is the perfect cell's highest level, moved by r²SCAN's step from its k-point to the true top, and the gap of 2.8 eV is DD-RSH-CAM's by our DFT code. These values leave out spin–orbit coupling, which narrows the ground state's gap by 0.03 eV. DD-RSH-CAM's share of exact exchange falls from 100% at short range to 16% at long range, which is the inverse of the crystal's electronic permittivity, and is half way between at 0.4 Å. Where a band edge is made of d levels whose shell isn't full, DD-RSH-CAM's gap can be far too wide: by 1 to 3 eV in the monoxides from MnO to NiO (Liu et al., 2020, J. Phys.: Condens. Matter 32, 015502). In our tests it is 0.7 eV too wide in TiO₂, whose shell is empty, and in LiCoO₂, whose cobalt has no moment, it is 6.5 eV where HSE06 gives 4.2. In our tests DD-RSH-CAM gives Cu₂O its measured gap, but makes those of CuCl, CuBr and CuI 0.5 to 0.8 eV too wide.", "As the Fermi level rises through the gap, the defect's charge goes from +1 to 0. (+1/0) lies 1.99 eV above the valence-band top and 0.82 eV below the conduction-band bottom. No negative state was found to be stable in the gap (but no starting structure put a second electron into the first one's distortion).", "Counting from the valence-band top, the study from r²SCAN+rVV10's energies, in HSE06's gap of 2.3 eV, has (+1/0) at 1.61 eV. That puts (+1/0) 0.70 eV below HSE06's conduction-band bottom. That study's energy at a charge of 0 isn't plain r²SCAN's, whose self-interaction tends to spread a carrier. The trapped electron's energy is taken from its orbital, as calculated in the same structure without that carrier. Not all of that study's levels are settled.", "At a charge of +1, it has 4 Se at 2.54 Å and 2 Ta at 3.02 Å, where Cu had 4 Se at 2.42 Å and 2 Ta at 2.83 Å. At a charge of 0, with one unpaired electron and 83% of the atoms' spin on one Ta, it has 4 Se at 2.52 to 2.58 Å and 2 Ta at 2.94 to 3.06 Å, where Cu had 4 Se at 2.42 Å and 2 Ta at 2.83 Å.", "With self-interaction taken out, the study in r²SCAN traps an electron 0.70 eV from the conduction-band bottom, at a charge of 0. Methods can differ by half an eV or more on such a carrier, even on one structure.", "At a charge of −1 the extra electrons spread widely from each of the search's usual starting structures that settled in PBEsol, whose conduction band lies too low. So four distorted starting structures were relaxed again at a k-point where that band lies 0.21 eV higher. None gave a settled structure with those electrons localised in the gap. A DX centre isn't ruled out."]}, "run_times": {"this_property": ["Our DFT code, r²SCAN DFPT permittivity and Born charges with their ground state (8 atoms, 5×5×5 k-mesh, further k-points of its own for the field's response): 80 s on 4 vCPUs (Intel Xeon Platinum 8259CL).", "Our DFT code, RPA@r²SCAN dielectric matrix at one q-point with its ground state (8 atoms, 2 k-points, 807 empty bands, 150 eV screening cutoff): 18 s on 16 vCPUs (Intel Xeon).", "Our DFT code, DD-RSH-CAM single point (8 atoms, 54 k-points): 70 s on 16 vCPUs (Intel Xeon).", "Our DFT code, DD-RSH-CAM's screened stand-in single point with band energies (8 atoms, 54 k-points, bands at 8 k-points): 2.2 min on 16 vCPUs (Intel Xeon).", "Our DFT code, r²SCAN single point, 2 runs (8 atoms): 6 s (48 k-points) and 15 s (192 k-points) on 4 vCPUs (AMD EPYC).", "Our DFT code, r²SCAN single point with band energies, 2 runs (8 atoms, 48 k-points): 6 s (bands at 13 k-points) and 16 s (bands at 41 k-points) on 4 vCPUs (AMD EPYC).", "Our DFT code, HSE06 single point with band energies (8 atoms, 54 k-points, bands at 8 k-points): 92 s on 16 vCPUs (Intel Xeon).", "Our DFT code, r²SCAN single point with band energies (8 atoms, 5×5×5 k-mesh, bands at 4 k-points): 7 s on 4 vCPUs (AMD EPYC).", "Our DFT code, r²SCAN DFPT Γ-point phonons, permittivity and Born charges with their ground state (8 atoms, 5×5×5 k-mesh, further k-points of its own for the field's response): 52 s on 16 vCPUs (Intel Xeon).", "pydefect, finite-size charge corrections, 18 runs: 2 to 3 s each on 4 vCPUs, summing to 41 s.", "Its runs, timed or not, include those on the perfect crystal, and the semilocal search for the defect's structures."]}}